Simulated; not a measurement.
{"material": "amorphous Hf₈₉Zr₁₁ oxide", "nominal_atomic_percent": {"Hf": 29.67, "O": 66.67, "Zr": 3.67}, "how_its_cells_were_made": "The learned potential PET-MAD-S 1.6 cooled 6 melts of about 100 atoms (starting temperature 4200 to 4500 K) at 93 to 98 K/ps, with its pressure corrected to DFT's, to 45% of their starting temperature, and then to 300 K in a few ps. VASP, in r²SCAN+rVV10 without spin, then relaxed each glass's atoms and volume at 0 K. Springs kept the hot anions from pairing. So fast a quench leaves more disorder than a real glass has, and the composition may really crystallise or unmix.", "cell": "Number 3 of 6. One cell's values scatter about the glass's.", "atoms_in_the_cell": {"Hf": 29, "O": 66, "Zr": 4}, "structure": {"method": "A learned potential's quench, last relaxed in r²SCAN+rVV10 by our DFT code.", "cubic_cell_side_angstrom": 10.6, "positions_angstrom": {"Hf": [[6.09, 10.17, 0.78], [10.48, 1.05, 7.38], [1.22, 9.06, 4.99], [7.88, 2.78, 2.19], [5.2, 7.05, 9.57], [4.02, 6.28, 1.94], [5.56, 9.27, 6.85], [0.47, 6.77, 7.94], [5.12, 2.63, 0.25], [9.73, 3.51, 9.87], [1.06, 8.2, 1.77], [3.67, 6.53, 6.62], [8.03, 3.51, 5.23], [10.57, 1.32, 4.17], [7.66, 5.69, 0.75], [8.58, 8.88, 2.84], [4.18, 8.65, 4.04], [3.34, 1.03, 6.55], [9.71, 0.2, 10.58], [3.31, 3.62, 3.65], [2.17, 2.21, 9.54], [5.06, 3.67, 7.05], [2.93, 9.48, 9.3], [2.47, 0.68, 1.79], [8.14, 8.75, 8.71], [6.95, 1.68, 8.25], [9.74, 6.63, 5.0], [5.42, 1.02, 3.64], [1.58, 3.91, 6.49]], "O": [[2.84, 7.76, 2.73], [10.32, 5.61, 3.51], [5.34, 5.61, 7.95], [6.82, 9.71, 2.56], [3.5, 4.6, 5.88], [8.03, 7.66, 4.41], [1.89, 0.47, 8.2], [0.86, 6.4, 1.05], [10.57, 8.15, 3.61], [9.07, 7.09, 7.99], [1.44, 10.23, 3.24], [4.72, 5.02, 3.36], [5.65, 3.15, 8.96], [8.27, 7.23, 1.74], [6.03, 4.46, 5.45], [2.65, 7.49, 5.26], [4.91, 8.94, 10.27], [7.56, 4.72, 3.27], [0.95, 0.97, 0.11], [6.62, 3.78, 0.98], [1.32, 2.16, 2.73], [4.0, 7.97, 8.03], [7.83, 9.68, 10.48], [8.15, 4.7, 9.47], [7.42, 3.53, 7.24], [8.98, 1.77, 8.8], [1.48, 8.18, 8.89], [5.64, 6.06, 0.74], [9.23, 0.25, 3.29], [9.38, 2.09, 5.95], [3.18, 2.81, 7.67], [9.52, 3.02, 3.55], [8.16, 5.57, 5.82], [9.81, 9.99, 8.66], [2.28, 5.63, 7.94], [2.53, 4.78, 2.04], [6.25, 1.42, 1.76], [3.97, 1.99, 4.75], [0.59, 2.89, 8.28], [3.57, 1.01, 10.5], [1.51, 4.0, 4.45], [1.42, 1.87, 5.98], [8.98, 1.9, 0.72], [5.55, 10.06, 4.98], [0.2, 7.85, 6.22], [7.27, 7.02, 9.78], [6.2, 1.04, 9.97], [0.03, 10.43, 5.75], [10.04, 9.28, 1.22], [9.25, 4.33, 1.2], [3.96, 2.27, 2.21], [0.1, 5.27, 6.42], [5.19, 7.5, 5.58], [0.09, 5.34, 9.34], [0.95, 3.5, 0.26], [3.01, 9.95, 5.44], [5.51, 1.72, 6.74], [5.38, 7.43, 3.01], [7.0, 2.21, 4.07], [3.4, 3.71, 10.23], [6.65, 7.79, 7.67], [4.2, 10.25, 2.59], [4.29, 10.4, 7.9], [7.18, 10.26, 7.64], [2.26, 9.43, 0.67], [3.41, 6.65, 10.53]], "Zr": [[1.93, 5.29, 10.3], [6.48, 6.07, 4.23], [7.53, 5.69, 7.84], [0.43, 4.2, 2.44]]}}, "density": {"method": "The volume that VASP's r²SCAN+rVV10 gave after the learned potential's quench.", "known_error": "It was 4% from the measured density (root mean square) in 45 oxide glasses and dense films.", "g_per_cm3": 9.2}, "thermal_conductivity": {"method": "Calculated by the harmonic theory of Allen and Feldman, in r²SCAN+rVV10 without spin, by our plane-wave PAW DFT code. That relaxed the cell's atoms again at its volume, to 0.003 eV/Å, and found its force constants by perturbation theory, at 500 eV and Γ. They were interpolated to 4×4×4 wavevectors, with the long-ranged forces of the Born charges. A mode's diffusivity sums its couplings to the others by the heat flux, and we gave that sum's delta function a Gaussian's standard deviation of 1.1 meV, which is four spacings of the lower half of the modes. The modes have Bose–Einstein statistics, and the structure is frozen at every temperature. Anharmonicity, the long free paths of sound waves, any electrons' heat and a film's interfaces are left out.", "known_error": "It usually reads low, and it failed its check on films. For about 55 bulk oxide glasses at room temperature, it gave a median 0.8 of the measured value, and 0.65 to 1.1 for eight in ten. About a quarter of those were measured as diffusivities, which we multiplied by our own heat capacities. For 19 oxide and nitride films the median was 0.8 too, but that range was 0.5 to 1.6, and it predicted the changes between one laboratory's films no better than assuming none. In–Zn and In–Ga–Zn oxides read 0.45 to 0.75, and no oxide of Hf or Zr could be checked. Other temperatures are nearly unchecked, and the cold values can be much lower still, as Si₃N₄'s was at 100 K.", "at_300_k_w_per_m_k": 0.948, "along_x_y_and_z_at_300_k_w_per_m_k": [0.936, 0.987, 0.921], "by_temperature_w_per_m_k": {"100 K": 0.464, "150 K": 0.643, "200 K": 0.779, "250 K": 0.877, "300 K": 0.948, "400 K": 1.04, "500 K": 1.09, "600 K": 1.11}}, "dielectric_response": {"method": "Perturbation theory in r²SCAN+rVV10 by our DFT code, on a shifted 2×2×2 mesh, with the ions' part from the harmonic modes at Γ. One soft mode can dominate that part in a cell.", "known_error": "These weren't themselves checked against measurements. In 356 oxide cells both constants were a median 2% above those of a method in VASP, whose static constant erred by about 25% against measured oxides. That one was 1.6 to 1.8 times too high for five of nine films with much La or Zr, and only 0.4 to 0.6 of the four highest measured constants, those of Nb₂O₅, SrTa₂O₆, LaLuO₃ and a bismuth borate.", "electronic_dielectric_constant": 4.55, "static_dielectric_constant": 22.9, "mean_born_charges_e": {"Hf": 5.03, "O": -2.53, "Zr": 5.26}}, "run_times": ["r²SCAN+rVV10 relaxation, perturbation theory with a field and Allen–Feldman sums in our DFT code (99 atoms): 885 s on 16 vCPUs (AMD EPYC)."]}